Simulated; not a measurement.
{"formula": "MnPd", "space_group": "P4/mmm", "property": "vacancy", "of": {"defect": "Mn vacancy", "charge": 0}, "method": {"name": "r²SCAN supercell, relaxed in a fixed cell", "program": "dft", "known_error": "In 25 pure metals the vacancy's energy was 0.3 eV from the measured one on average and up to 1.1 eV off; no alloy or metallic compound was checked, and of magnetic compounds only two oxides, whose O vacancies were 0.3 and 0.9 eV too high."}, "notes": ["It is in an antiferromagnetic supercell of 64 atoms that repeats every 10.8 Å.", "In the compound the chemical potential of Mn is at most its element's, and wherever it is lower, the vacancy costs less by as much.", "The remaining notes are on the crystal's structure and ground state.", "r²SCAN can give a metal moments that are too large, or that the real one lacks, and can choose the wrong order.", "r²SCAN's large moments on Mn made several metals' volumes over 5% too large in our tests."], "values": {"formation_energy_with_its_atom_put_in_its_element_eV": 1.51, "the_same_with_no_atom_moved_eV": 1.57, "element_as": "antiferromagnetic δ-Mn (space group Im-3m, lower in r²SCAN than its usual form)", "change_of_net_moment_muB": 4.9}, "structure": {"cell": {"a": 2.847, "c": 3.626}, "sites": [["Mn", "1a", 0, 0, 0], ["Pd", "1d", 0.5, 0.5, 0.5]], "relaxed_in": "r²SCAN", "starting_structure": "a measured one from the Crystallography Open Database"}, "ground_state": {"method": "r²SCAN", "program": "dft", "energy_above_hull_meV_per_atom": 0, "magnetic_order": "antiferromagnetic"}, "notes_on_the_results": {"notes": ["Relaxing moves the nearest atoms: 8 Pd by under 0.01 Å on average; 4 Mn by 0.08 Å inwards on average.", "The final run's finer k-points raised the vacancy's energy by 0.19 eV, which is included. A learned potential (PET-OMat) gave DFT its first guess, and found no other low minimum by pushing the atoms around this vacancy."]}, "run_times": {"this_property": ["The learned potential PET-OMat, relaxations of a supercell with a vacancy (63 atoms, 1 defect position): 31 s on 16 vCPUs (AMD EPYC).", "r²SCAN relaxation in a fixed cell, 2 runs (16 k-points, spin-polarised, 4 steps): 49 s (64 atoms) and 57 s (63 atoms) on 16 vCPUs (AMD EPYC).", "r²SCAN single point, 2 runs (4 atoms, spin-polarised): 7 s (256 k-points) and 19 s (2,304 k-points) on 4 vCPUs (AMD EPYC).", "r²SCAN single point, 2 runs (63 atoms, spin-polarised): 47 s (16 k-points) and 2.6 min (144 k-points) on 16 vCPUs (AMD EPYC).", "Together these used 93 vCPU-minutes.", "Its runs, timed or not, include those on the perfect crystal, but not any shared ones behind its element's energy."]}}